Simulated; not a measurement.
{"formula": "C3H4KN7O", "space_group": "P2_1", "property": "orbital make-up of the electronic states", "method": {"name": "r²SCAN+rVV10, with Löwdin's projections of the states", "program": "our DFT code", "known_error": "In our tests on 61 crystals, our DFT code and VASP agreed within 0.05 eV on a centre and 1 point on a share nine times in ten, but another choice of orbitals often changes a share by 10 to 60% of itself, and typically moves a centre by 0.1 eV, or by 0.3 for an early metal's d and 0.7 for a metal's p."}, "notes": ["Our DFT code projects the states on free atoms' orbitals, made orthogonal by Löwdin's method, and our own script averages over energy, so counts and shares are approximate.", "A shell's centre is the mean energy of the middle 80% of its filled states, over all its element's atoms, and its marks are the means around their 10% and 90% points. Its count includes its share of the bonds, so a formally empty shell has one too.", "Energies are from the valence-band top, and states are counted down to −12 eV, or −17 for K 3p. A shell may have gaps between its marks, so its centre is a mean and needn't be a level. Weight in a distant band can pull a mark far out, and the centre too.", "The shares of the highest filled and the lowest empty state are means over any states that are degenerate with them. Those within 0.3 eV can differ, since a flatter band nearby can outweigh that state.", "The rest of the states lies in shells that aren't named, such as most elements' outer s, or in no orbital, as between the atoms. Most metals' empty p shells aren't projected on, so their neighbours' counts and shares take in part of that weight.", "The remaining notes are on the crystal's structure and ground state.", "The gap in r²SCAN+rVV10 is typically 20 to 30% too narrow, by our tests."], "caution": "Some of these results are doubtful; see the notes after them.", "structure": {"cell": {"a": 3.61, "b": 12.369, "c": 7.589, "beta": 94.21}, "sites": [["K", "2a", 0.0134, 0, 0.165], ["C", "2a", 0.2068, 0.7942, 0.8429], ["C", "2a", 0.3597, 0.142, 0.8106], ["C", "2a", 0.3934, 0.7506, 0.0027], ["O", "2a", 0.4762, 0.5459, 0.5735], ["N", "2a", 0.038, 0.3092, 0.4167], ["N", "2a", 0.0788, 0.4017, 0.3354], ["N", "2a", 0.0725, 0.895, 0.8292], ["N", "2a", 0.1398, 0.739, 0.6923], ["N", "2a", 0.3669, 0.2399, 0.738], ["N", "2a", 0.4906, 0.6449, 0.024], ["N", "2a", 0.4778, 0.8116, 0.1445], ["H", "2a", 0.2544, 0.2661, 0.6133], ["H", "2a", 0.2491, 0.0714, 0.7418], ["H", "2a", 0.3308, 0.5062, 0.4805], ["H", "2a", 0.3495, 0.6145, 0.5917]], "relaxed_in": "r²SCAN+rVV10", "starting_structure": "a measured one from the Crystallography Open Database"}, "values": {"filled_shells": {"K 3p": {"electrons_per_atom": 6.0, "centre_eV": -11.17, "lower_mark_eV": -11.3, "upper_mark_eV": -10.9}, "C 2p": {"electrons_per_atom": 2.4, "centre_eV": -5.56, "lower_mark_eV": -10.8, "upper_mark_eV": -0.9}, "O 2p": {"electrons_per_atom": 5.1, "centre_eV": -3.13, "lower_mark_eV": -7.1, "upper_mark_eV": -1.0}, "N 2p": {"electrons_per_atom": 3.4, "centre_eV": -3.87, "lower_mark_eV": -9.8, "upper_mark_eV": -0.9}, "H 1s": {"electrons_per_atom": 0.5, "centre_eV": -6.95, "lower_mark_eV": -10.3, "upper_mark_eV": -3.9}}, "shares_within_0.3_eV_of_the_valence_band_top_percent": {"N 2p": 66, "C 2p": 32, "O 2p": 2, "the rest": 1}, "shares_within_0.3_eV_of_the_conduction_band_bottom_percent": {"N 2p": 65, "C 2p": 30, "the rest": 5}, "shares_of_the_highest_filled_state_percent": {"N 2p": 66, "C 2p": 30, "O 2p": 3, "the rest": 1}, "shares_of_the_lowest_empty_state_percent": {"N 2p": 65, "C 2p": 28, "the rest": 7}}, "ground_state": {"method": "r²SCAN+rVV10", "program": "our DFT code", "energy_above_hull_meV_per_atom": 187, "magnetic_order": "none"}, "notes_on_the_results": {"notes": ["What a shell has below the lowest energy that is counted, as in the 2s bands of N, O and F, is left out, so its count can be short. That limit may run through a band here, so the marks and centres of C 2p and H 1s may depend on it.", "The highest energy at which K 3p holds most of the states is −10.95 eV, and the next band begins 0.05 eV above that."]}, "run_times": {"this_property": ["Our DFT code, r²SCAN+rVV10 single point with density of states (32 atoms, 84 k-points, 600-point k-mesh for the density of states): 1.8 min on 16 vCPUs (AMD EPYC)."]}}